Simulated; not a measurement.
{"formula": "MgO", "space_group": "P6_3/mmc", "property": "large polarons", "method": {"name": "r²SCAN, by Fröhlich's model and Feynman's solution of it, from the band masses, the Born charges and the vibrations at Γ", "program": "dft", "known_error": "In our tests on six simple semiconductors and halides, the electrons' coupling lay within 20% of the value that follows from measurements in five (listed by Devreese, arXiv:cond-mat/0004497) and was half of it in CuCl (whose measured phonon we took from memory), and holes, edges of d or f bands and compounds of Pb, Bi or Po weren't tested."}, "notes": ["Masses are in electron masses, at the polar phonons' energy from each band edge, and α is the Fröhlich coupling. The model leaves out short-range forces, which can trap a carrier whatever its α.", "The remaining notes are on the crystal's structure and ground state.", "The gap in r²SCAN is typically 20 to 30% too narrow, by our tests."], "structure": {"cell": {"a": 3.484, "c": 4.186}, "sites": [["Mg", "2c", "1/3", "2/3", 0.25], ["O", "2d", "1/3", "2/3", 0.75]], "relaxed_in": "r²SCAN", "starting_structure": "a calculated one from the Open Quantum Materials Database"}, "values": {"electron_frohlich_coupling": 1.6, "electron_polaron_binding_meV": 140, "electron_polaron_mass_m_e": 0.51, "hole_frohlich_coupling": 2.76, "hole_polaron_binding_meV": 247, "hole_polaron_mass_m_e": 2.3, "mean_longitudinal_polar_phonon_meV": 86}, "ground_state": {"method": "r²SCAN", "program": "dft", "energy_above_hull_meV_per_atom": 62, "magnetic_order": "none"}, "notes_on_the_results": {"notes": ["ε∞ is 2.82 and ε₀ is 6.88, and 1/ε∞ − 1/ε₀, as a mean over directions, is 0.205. The longitudinal polar modes that screen most lie at about 88 meV.", "Electrons, at Γ: the conductivity mass is 0.38, and α uses ⟨√m⟩² = 0.38. Summed over the polar modes, α is 1.60, and with a mean phonon of 86 meV the length √(ħ/2mω) is 10.8 Å. The polaron is bound by 140 meV, and its mass is 0.51.", "Holes, at Γ: the conductivity mass is 1.0, and α uses ⟨√m⟩² = 1.2. Summed over the polar modes, α is 2.76, and with a mean phonon of 86 meV the length √(ħ/2mω) is 6.1 Å. The polaron is bound by 247 meV, and its mass is 2.3. With the band's anisotropy, the coupling is taken to add to the polaron's mass as α = 3.64 would in a round band. By direction and band, the masses run from about 0.45 to 2.1 or more, so one mass stands for them only roughly.", "The remaining notes are on the crystal's structure and ground state.", "The crystal lies 62 meV per atom above another structure of this formula, a measured one (COD 9006768) in space group Fm-3m."]}, "run_times": {"this_property": ["r²SCAN DFPT Γ-point phonons, permittivity and Born charges with their ground state (4 atoms, 294 k-points, further k-points of its own for the field's response): 13 s on 4 vCPUs (Intel Xeon).", "r²SCAN single point with band energies (4 atoms, 294 k-points, bands at 42 k-points): 5 s on 4 vCPUs (Intel Xeon).", "Together these used 72 vCPU-seconds."]}}